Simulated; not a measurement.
{"formula": "CoNi3", "space_group": "P6_3/mmc", "property": "magnetic moments under pressure", "method": {"name": "r²SCAN, from cells of slightly less and more volume with the shape and atoms relaxed, at 0 K", "program": "dft", "known_error": "In our tests of r²SCAN on three strongly magnetic metals, the net moment's fall with pressure was within 12% of the measured one in two of them, but three times too small in YFe₂, and in 29 crystals whose d ln m/d ln V was 1 or more, another meta-GGA found no magnetic order in half, and typically differed by a factor of two in the rest."}, "notes": ["The remaining notes are on the crystal's structure and ground state.", "r²SCAN puts the magnetic metals Cr, Fe and Co too low in energy beside many of their compounds, so one that has been made can seem unstable, most of all where that element is among its competing phases.", "r²SCAN can give a metal moments that are too large, or that the real one lacks, and can choose the wrong order."], "structure": {"cell": {"a": 4.922, "c": 4.039}, "sites": [["Co", "2c", "1/3", "2/3", 0.25], ["Ni", "6h", 0.8331, 0.6662, 0.25]], "relaxed_in": "r²SCAN", "starting_structure": "a calculated one from the Alexandria database"}, "values": {"log_moment_slope_with_log_volume": 0.53, "hydrostatic_bulk_modulus_GPa": 220}, "ground_state": {"method": "r²SCAN", "program": "dft", "energy_above_hull_meV_per_atom": 37, "magnetic_order": "ferromagnetic"}, "notes_on_the_results": {"notes": ["With 2% less and more volume (steps of 0.02 in ln V), and the shape and atoms relaxed, in the same magnetic order, the pressure changes by +4.61 and −4.18 GPa, which is a bulk modulus of 220 GPa. Each 1% of volume changes a by 0.32% and c by 0.35%.", "The integral of the spin density's size, which is 1.24 μB per atom, changes by −1.06% when squeezed and by +1.05% when stretched, so d ln m/d ln V is 0.53. The net moment changes by −0.037 and +0.037 μB per formula unit.", "The remaining notes are on the crystal's structure and ground state.", "Another structure of this formula, one built by analogy with a form of CoPt₃, in space group R-3m, lies 21 meV per atom below the crystal."]}, "run_times": {"this_property": ["r²SCAN relaxation in a fixed cell, 5 runs (8 atoms, 1,200 k-points, spin-polarised): from 12 s (1 step) to 38 s (3 steps) on 16 vCPUs, summing to 97 s."]}}